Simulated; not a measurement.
{"material": "amorphous SiO₂/largely crystalline HfO₂ with an oxide layer of 50% B and 50% Zr", "family": "dipole layers between amorphous silica and largely crystalline hafnia", "design": {"dopant": "B", "codopant": "Zr", "share": 50}, "added_cations_1e14_per_cm2": {"B": 3.63, "Zr": 3.63}, "method": "Learned potentials made this structure. NEP89 quenched the two films, and PET-MAD relaxed them, and then, with every mass set to 25 u, melted the middle of the stack at 5000 K, held it at 3200 K for 4.5 ps, cooled it to 1400 K in 9 ps and then to 100 K, and relaxed it. r²SCAN at 500 eV (PAW, Γ point, dipole correction) then relaxed it for up to 12 steps, towards 0.12 eV/Å. Atoms tagged 0 stayed where the potentials put them, and those tagged 2 moved as one body. The undoped stacks' and crystalline oxides' values were calculated beforehand in the DFT code, with the same PAW files. A threshold shift is the vacuum step of a blank, which is the same stack with a layer of HfO₂, less this stack's.", "check_against_measurements": "This method missed its check: for six elements, differences between mean shifts were 0.32 V off, where 0.25 was allowed and predicting no change gives 0.44. That supports a large change's direction, and not its size. The other quantities are unchecked. No measured shift was compared for B. No measured shift was compared for Zr.", "limits": "There is no silicon channel, gate metal or fixed charge, and the layer was put at the interface by hand. The potentials have no explicit long-range electrostatics. PET-MAD's energies favour large dipoles more than r²SCAN's do, so it probably exaggerates differences between layers. The slab's free faces can set its gap. The melt's height is fixed by an assumed volume for each oxide, which the added thickness mostly repeats.", "note": "This is one small glass. Its step scatters from glass to glass by 0.6 to 1.2 V, depending on the layer, so only the mean of many is a prediction. A state's shares are as the DFT code divides it among the atoms, and another division would give other shares.", "zero_of_the_shifts": "The blank only adds HfO₂ to HfO₂, which should shift nothing, yet its vacuum step lies 0.26 ± 0.05 V from that of the stack with no layer, for an unknown cause. So the zero of these shifts is unsure by about that much, and those from the blank were mostly more negative than the measured ones. This layer's mean shift is negative from the blank and positive from the stack with no layer, so the calculation doesn't show which way it moves a threshold.", "threshold_shift_of_all_cells_V": {"mean": -0.126, "standard_error": 0.064, "cells": 127, "mean_from_the_stack_with_no_layer": 0.138}, "r2SCAN": {"vacuum_step_hafnia_less_silica_eV": -2.353, "slab_gap_eV": 4.063, "highest_filled_state_shares": {"Si": 0.01, "O": 0.95, "Hf": 0.01, "Zr": 0.01, "B": 0.02}, "lowest_empty_state_shares": {"Si": 0.0, "O": 0.39, "Hf": 0.6, "Zr": 0.0, "B": 0.0}, "threshold_shift_V": 0.049, "largest_force_left_eV_per_angstrom": 0.116, "dopants": {"B": {"effective_coordination_number": 3.2, "oxygen_bond_angstrom": 1.4, "share_of_its_oxygens_on_Si": 0.31, "share_of_its_oxygens_on_Hf": 0.46}, "Zr": {"effective_coordination_number": 5.38, "oxygen_bond_angstrom": 2.081, "share_of_its_oxygens_on_Si": 0.3, "share_of_its_oxygens_on_Hf": 0.65}}, "Si_O_Si_bridges": 42, "oxygens_on_one_Si": 12, "O_O_bonds": 0}, "structure_from_the_learned_potentials": {"cell_angstrom": [10.5, 10.5, 29.0], "elements": "Si O Si Si Si O O Si O O Si O O O O O Si O Si O O O O Si O Si Si O O O O Si O O O Si Si Si O O O Si Si Si Si O Si O O O O O O Si O O Si O O O O O O O O O Si O O Si O O Hf Hf O O O O Hf O Hf O O O O O O O Hf O O O O Hf Hf O O O Hf Hf O O Hf Hf O O O Hf O O O O O O O Hf Hf O Hf O O O O O O O O Hf O Hf O Hf Hf O O Hf O Hf O Hf O Hf Hf O O O Zr Zr Zr O O O O B O O O O B Zr O O B B O O", "tags": "0001010000011000011101010110001101000011101101101010110000110100111010112122212111221112112122221221222122112211222122111122111212112112212211111111111111111111111111", "positions_angstrom": [[4.517, 4.554, 6.237], [3.075, 4.313, 6.93], [4.161, 9.939, 6.254], [6.789, 8.422, 12.28], [8.043, 7.101, 6.32], [4.448, 0.605, 10.233], [4.951, 3.144, 5.58], [3.866, 0.668, 8.735], [1.1, 3.578, 8.597], [8.564, 9.489, 8.685], [5.426, 1.963, 6.597], [7.176, 0.437, 10.292], [10.324, 3.471, 13.148], [9.339, 2.092, 8.325], [1.422, 2.11, 6.49], [8.844, 5.83, 5.723], [1.598, 0.598, 7.07], [1.768, 2.531, 18.037], [5.79, 0.494, 11.156], [7.024, 7.798, 16.552], [9.036, 8.365, 6.382], [3.989, 5.359, 11.496], [6.899, 2.22, 7.163], [3.977, 4.705, 14.613], [2.257, 0.732, 8.549], [4.859, 6.63, 11.009], [8.379, 9.836, 10.257], [7.51, 6.721, 7.817], [4.508, 1.939, 7.951], [8.569, 0.456, 6.428], [1.646, 9.41, 11.61], [0.525, 0.043, 11.985], [5.689, 4.797, 7.344], [5.196, 3.884, 13.963], [2.621, 10.382, 6.035], [6.006, 6.187, 8.116], [9.541, 4.578, 6.439], [8.461, 1.982, 6.944], [3.792, 7.88, 10.861], [5.65, 6.19, 9.673], [3.573, 4.055, 16.041], [9.264, 9.726, 7.218], [2.504, 5.249, 12.145], [2.593, 8.134, 11.95], [1.624, 3.633, 7.044], [0.996, 1.572, 11.685], [9.439, 3.671, 14.48], [5.227, 0.574, 5.782], [5.977, 7.036, 12.104], [0.638, 4.596, 6.179], [2.664, 4.764, 13.676], [5.017, 7.252, 7.395], [0.19, 10.484, 13.596], [2.791, 8.502, 14.94], [9.304, 4.631, 8.072], [4.519, 5.859, 5.246], [5.155, 7.275, 5.769], [0.322, 10.137, 7.263], [7.876, 8.521, 11.065], [3.269, 8.332, 13.416], [6.736, 7.377, 5.385], [1.778, 6.712, 12.003], [4.384, 8.617, 5.347], [4.37, 9.854, 7.893], [9.726, 10.322, 11.033], [9.843, 3.388, 10.55], [0.457, 3.106, 11.719], [8.979, 3.137, 5.922], [3.94, 8.562, 16.097], [10.008, 3.449, 8.957], [5.742, 9.65, 12.068], [1.672, 4.108, 11.39], [3.607, 2.95, 22.234], [1.719, 6.704, 19.593], [8.85, 1.539, 21.749], [3.609, 1.578, 23.708], [1.86, 4.068, 21.932], [3.503, 2.674, 20.082], [0.108, 2.953, 22.229], [7.25, 2.718, 20.087], [5.373, 1.646, 19.641], [0.033, 5.473, 19.861], [5.355, 1.539, 21.748], [3.605, 6.837, 23.679], [6.826, 2.119, 16.77], [9.222, 8.221, 15.276], [6.972, 0.246, 19.57], [1.862, 9.324, 21.92], [5.376, 6.808, 19.659], [0.115, 2.751, 20.064], [7.107, 4.398, 23.753], [5.382, 3.473, 18.659], [3.604, 4.395, 23.754], [0.11, 8.208, 22.2], [5.355, 5.546, 23.318], [8.856, 4.065, 21.937], [1.419, 7.656, 17.715], [3.613, 9.634, 23.738], [8.86, 0.283, 23.326], [0.132, 9.349, 18.241], [5.355, 4.066, 21.942], [0.109, 4.398, 23.747], [7.11, 8.204, 22.204], [3.521, 3.708, 17.942], [0.106, 6.838, 23.672], [5.353, 6.793, 21.726], [4.462, 1.496, 17.547], [8.793, 6.506, 19.603], [5.364, 9.322, 21.923], [1.86, 6.797, 21.722], [8.97, 2.566, 18.054], [3.499, 7.567, 20.113], [7.104, 1.58, 23.71], [0.112, 9.635, 23.738], [0.109, 1.579, 23.699], [8.778, 1.302, 19.644], [3.611, 8.205, 22.202], [7.104, 6.838, 23.681], [7.223, 3.911, 18.036], [2.076, 4.994, 18.572], [10.104, 3.073, 15.846], [5.199, 1.18, 15.255], [8.851, 6.794, 21.723], [7.114, 9.634, 23.743], [2.037, 9.932, 15.023], [0.242, 5.959, 16.558], [7.165, 7.997, 20.009], [1.859, 5.546, 23.311], [0.093, 0.22, 19.732], [7.105, 2.951, 22.235], [1.982, 10.219, 18.097], [7.231, 9.144, 18.16], [8.857, 5.545, 23.313], [4.499, 5.821, 18.122], [6.993, 5.5, 19.518], [5.362, 0.283, 23.327], [1.863, 1.541, 21.747], [8.884, 1.37, 16.16], [8.86, 9.323, 21.921], [1.863, 0.284, 23.324], [9.01, 7.879, 18.104], [1.948, 1.248, 19.597], [3.99, 9.916, 17.748], [8.063, 10.358, 15.069], [3.893, 0.151, 19.665], [5.965, 10.361, 17.085], [6.204, 2.252, 14.009], [8.696, 6.442, 16.139], [0.21, 3.975, 18.375], [1.766, 7.308, 15.358], [8.856, 10.47, 17.878], [0.208, 8.083, 20.007], [7.492, 8.469, 13.714], [1.151, 6.94, 16.513], [8.928, 5.13, 17.988], [5.25, 8.346, 18.338], [4.512, 6.216, 14.835], [6.787, 5.245, 16.567], [8.279, 9.056, 14.708], [5.31, 6.786, 16.511], [8.217, 2.532, 14.388], [0.076, 0.199, 16.007], [0.749, 10.371, 14.866], [5.66, 1.218, 16.594], [8.863, 5.155, 14.622], [5.873, 1.733, 12.161]]}, "structure_after_r2SCAN": {"cell_angstrom": [10.5, 10.5, 29.0], "elements": "Si O Si Si Si O O Si O O Si O O O O O Si O Si O O O O Si O Si Si O O O O Si O O O Si Si Si O O O Si Si Si Si O Si O O O O O O Si O O Si O O O O O O O O O Si O O Si O O Hf Hf O O O O Hf O Hf O O O O O O O Hf O O O O Hf Hf O O O Hf Hf O O Hf Hf O O O Hf O O O O O O O Hf Hf O Hf O O O O O O O O Hf O Hf O Hf Hf O O Hf O Hf O Hf O Hf Hf O O O Zr Zr Zr O O O O B O O O O B Zr O O B B O O", "tags": "0001010000011000011101010110001101000011101101101010110000110100111010112122212111221112112122221221222122112211222122111122111212112112212211111111111111111111111111", "positions_angstrom": [[4.517, 4.554, 6.237], [3.075, 4.313, 6.93], [4.161, 9.939, 6.254], [6.721, 8.481, 12.263], [8.043, 7.101, 6.32], [4.396, 0.611, 10.248], [4.951, 3.144, 5.58], [3.866, 0.668, 8.735], [1.1, 3.578, 8.597], [8.564, 9.489, 8.685], [5.426, 1.963, 6.597], [7.103, 0.456, 10.232], [10.254, 3.587, 13.111], [9.339, 2.092, 8.325], [1.422, 2.11, 6.49], [8.844, 5.83, 5.723], [1.598, 0.598, 7.07], [1.546, 2.682, 17.911], [5.754, 0.554, 11.138], [6.817, 7.941, 16.421], [9.036, 8.365, 6.382], [3.892, 5.45, 11.433], [6.899, 2.22, 7.163], [3.832, 4.801, 14.505], [2.257, 0.732, 8.549], [4.788, 6.709, 10.966], [8.314, 9.868, 10.23], [7.51, 6.721, 7.817], [4.508, 1.939, 7.951], [8.569, 0.456, 6.428], [1.539, 9.492, 11.55], [0.429, 0.121, 11.954], [5.689, 4.797, 7.344], [5.061, 3.989, 13.86], [2.621, 10.382, 6.035], [6.006, 6.187, 8.116], [9.541, 4.578, 6.439], [8.461, 1.982, 6.944], [3.726, 7.969, 10.806], [5.627, 6.237, 9.672], [3.422, 4.169, 15.934], [9.264, 9.726, 7.218], [2.397, 5.336, 12.05], [2.495, 8.217, 11.86], [1.624, 3.633, 7.044], [0.926, 1.645, 11.696], [9.318, 3.798, 14.399], [5.227, 0.574, 5.782], [5.871, 7.119, 12.097], [0.638, 4.596, 6.179], [2.511, 4.848, 13.583], [5.017, 7.252, 7.395], [0.055, 10.557, 13.558], [2.603, 8.563, 14.852], [9.304, 4.631, 8.072], [4.519, 5.859, 5.246], [5.155, 7.275, 5.769], [0.322, 10.137, 7.263], [7.799, 8.564, 11.046], [3.124, 8.437, 13.344], [6.736, 7.377, 5.385], [1.677, 6.799, 11.898], [4.384, 8.617, 5.347], [4.37, 9.854, 7.893], [9.624, 10.405, 11.026], [9.769, 3.414, 10.538], [0.39, 3.177, 11.696], [8.979, 3.137, 5.922], [3.746, 8.633, 16.006], [10.008, 3.449, 8.957], [5.719, 9.752, 12.11], [1.588, 4.174, 11.307], [3.368, 3.101, 22.093], [1.479, 6.868, 19.457], [8.611, 1.69, 21.608], [3.37, 1.728, 23.568], [1.621, 4.218, 21.791], [3.274, 2.823, 19.94], [-0.131, 3.104, 22.089], [7.024, 2.873, 19.955], [5.154, 1.783, 19.501], [-0.194, 5.633, 19.711], [5.117, 1.69, 21.607], [3.366, 6.988, 23.539], [6.601, 2.253, 16.605], [9.128, 8.39, 15.303], [6.745, 0.404, 19.436], [1.623, 9.475, 21.779], [5.142, 6.962, 19.523], [-0.126, 2.905, 19.926], [6.869, 4.549, 23.612], [5.167, 3.614, 18.527], [3.365, 4.546, 23.614], [-0.128, 8.358, 22.06], [5.117, 5.696, 23.177], [8.617, 4.216, 21.797], [1.192, 7.808, 17.56], [3.374, 9.784, 23.598], [8.621, 0.434, 23.185], [-0.097, 9.515, 18.043], [5.116, 4.216, 21.802], [-0.129, 4.549, 23.606], [6.871, 8.355, 22.064], [3.303, 3.855, 17.834], [-0.132, 6.988, 23.531], [5.114, 6.943, 21.585], [4.242, 1.633, 17.415], [8.561, 6.656, 19.476], [5.126, 9.473, 21.782], [1.621, 6.948, 21.581], [8.736, 2.718, 17.921], [3.264, 7.726, 19.97], [6.866, 1.73, 23.569], [-0.127, 9.786, 23.598], [-0.13, 1.73, 23.559], [8.559, 1.463, 19.507], [3.373, 8.356, 22.061], [6.866, 6.989, 23.54], [6.991, 4.056, 17.886], [1.862, 5.157, 18.448], [9.954, 3.205, 15.783], [4.967, 1.278, 15.117], [8.613, 6.945, 21.582], [6.875, 9.785, 23.603], [1.85, 9.985, 15.023], [0.047, 6.043, 16.486], [6.93, 8.145, 19.882], [1.62, 5.696, 23.17], [-0.145, 0.374, 19.558], [6.866, 3.102, 22.094], [1.765, 10.36, 17.988], [7.001, 9.29, 18.028], [8.618, 5.696, 23.172], [4.29, 5.96, 17.992], [6.76, 5.659, 19.369], [5.124, 0.434, 23.186], [1.624, 1.692, 21.606], [8.698, 1.511, 16.059], [8.621, 9.473, 21.78], [1.624, 0.434, 23.184], [8.782, 8.022, 17.992], [1.711, 1.394, 19.455], [3.762, 10.056, 17.617], [7.916, 10.484, 14.948], [3.678, 0.294, 19.53], [5.741, 10.495, 16.959], [6.061, 2.354, 13.941], [8.489, 6.571, 16.04], [-0.003, 4.145, 18.209], [1.581, 7.353, 15.233], [8.607, 10.621, 17.744], [-0.018, 8.243, 19.869], [7.448, 8.482, 13.692], [0.95, 7.033, 16.396], [8.691, 5.279, 17.859], [5.034, 8.49, 18.211], [4.345, 6.322, 14.708], [6.595, 5.384, 16.424], [8.176, 9.169, 14.664], [5.105, 6.923, 16.384], [8.09, 2.666, 14.296], [-0.103, 0.323, 15.962], [0.582, 10.456, 14.83], [5.427, 1.34, 16.453], [8.728, 5.28, 14.537], [5.851, 1.845, 12.078]]}, "run_times": ["melt and quench of 2 cells with the learned potential PET-MAD, 64 runs (166 atoms): 2,030 to 6,661 s each on 4 vCPUs (AMD EPYC, Intel Xeon).", "r²SCAN relaxation, 127 runs (166 atoms): 93 to 760 s each on 16 vCPUs (AMD EPYC, Intel Xeon).", "HSE06 single point, 4 runs (166 atoms): 392 to 608 s each on 16 vCPUs (AMD EPYC)."]}